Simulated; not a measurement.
{"material": "amorphous Al₅₄Si₄₆ oxide", "family": "silicate glasses and oxynitrides", "design": {"base": "Al", "second": "Si", "second_percent": 46, "third": null, "third_percent": 0, "fourth": null, "fourth_percent": 0, "nitrogen": 0}, "nominal_atomic_percent": {"Al": 19.78, "O": 63.37, "Si": 16.85}, "method": "The learned potential PET-MAD-S 1.6 cooled 6 melts of about 101 atoms (starting temperature 3800 to 4200 K) at 84 to 92 K/ps, with its pressure corrected to DFT's, to 45% of their starting temperature, and then to 300 K in a few ps. r²SCAN+rVV10 then relaxed each glass's atoms and volume at 0 K. Springs kept the hot anions from pairing. So fast a quench leaves more disorder than a real glass has, and the composition may really crystallise or unmix. VASP then calculated the cells in r²SCAN+rVV10 at one k-point, without spin. A learned potential proposes how the ions follow a strain or a field, and directions in which it slides are pinned. That can leave one cell's modulus a fifth too high. The moduli are Voigt's averages, an upper bound. Neighbours are counted within 1.32 times the cation's usual distance to its three nearest anions, and their means are over the cations. The mean bond length averages each kind of bond's median. The formation energy is from the elements' crystals and molecules, with no correction. The electrons' responses are plain r²SCAN's. The spectrum is of independent electrons on a finer mesh, with the empty bands raised by HSE06's shift. Tauc's line is fitted where α is 30,000 to 200,000 per cm, and no gap is given where it ends well below the cells' lowest transitions. The index is at 633 nm, from ε∞ in a finite field, with that spectrum's dispersion.", "check_against_measurements": {"summary": "Against measurements on dense films and bulk glasses of oxides and oxynitrides, this method's mean error, and its root-mean-square error in a change, were: density 1% low and 5% (45 cases); Young's modulus 18% low and 21% (29 cases); index 1% high and 3% (34 cases); dielectric constant κ 3% low and 37% (76 cases); Tauc gap 13% low and 23% (31 cases, and 1 with no value). Over amorphous materials of all sorts, they were 1% high and 2% for 50 bond lengths, and 1% high and 13% for 53 coordination numbers. No formation energy or thermal conductivity was compared.", "properties": {"density": {"bar": "met", "least_change_taken_as_resolved": "12%"}, "Young's modulus": {"bar": "missed, with an error in a change of 21% (23% among films), against a bar of 11% and 64% for predicting no change", "least_change_taken_as_resolved": "26%"}, "refractive index": {"bar": "missed, with an error in a change of 4.1% among films, against a bar of 3.5% and 19% for predicting no change", "least_change_taken_as_resolved": "7%"}, "dielectric constant κ": {"bar": "missed, with an error in a change of 37% (45% among films), against a bar of 15% and 90% for predicting no change", "least_change_taken_as_resolved": "45%"}, "Tauc gap": {"bar": "missed, with an error in a change of 23%, against a bar of 9% and 39% for predicting no change", "least_change_taken_as_resolved": "26%"}, "mean bond length": {"bar": "missed, with an error in a change of 2.7% among films, against a bar of 2% and 22% for predicting no change", "least_change_taken_as_resolved": "4%"}, "mean coordination number": {"bar": "missed, with an error in a change of 13% (15% among films), against a bar of 10% and 69% for predicting no change", "least_change_taken_as_resolved": "17%"}}}, "density_g_per_cm3": {"mean": 2.673, "standard_error": 0.031, "cells": 6}, "youngs_modulus_gpa": {"mean": 95.444, "standard_error": 4.455, "cells": 5}, "refractive_index": {"mean": 1.581, "standard_error": 0.002, "cells": 4}, "static_dielectric_constant": {"mean": 6.142, "standard_error": 0.219, "cells": 4}, "tauc_gap_ev": {"mean": 6.286, "standard_error": 0.097, "cells": 4}, "mean_coordination": {"mean": 4.203, "standard_error": 0.018, "cells": 6}, "mean_bond_length_angstrom": {"mean": 1.722, "standard_error": 0.002, "cells": 6}, "formation_energy_ev_per_atom": {"mean": -3.049, "standard_error": 0.006, "cells": 6}, "neighbours": {"Al": {"O": {"number": 4.358, "median_distance_angstrom": 1.8}}, "O": {"Al": {"number": 1.362, "median_distance_angstrom": 1.8}, "Si": {"number": 1.068, "median_distance_angstrom": 1.622}}, "Si": {"O": {"number": 4.02, "median_distance_angstrom": 1.622}}}, "spectrum": {"note": "Near and below the gap it includes the defect states that so fast a quench leaves.", "photon_energy_ev": [5.3, 5.8, 6.3, 6.8, 7.3, 7.8, 8.3, 8.8, 9.3], "epsilon_2": [0.0, 0.004, 0.028, 0.073, 0.161, 0.309, 0.501, 0.697, 0.902]}, "notes_on_the_results": {"remarks": ["Cell 5 gave no elastic constants. They came out unstable, which this method's noise can cause.", "HSE06's highest filled and lowest empty levels at Γ, which may be a defect's, lie 5.61, 5.13, 6.22, 5.63 eV apart in the cells. It puts the six levels on each side of the gap 1.15 eV further apart, on average, than r²SCAN does.", "Tauc's line is fitted to the cells' mean r²SCAN spectrum of independent electrons, raised by that much, where α is 30,000 to 200,000 cm⁻¹. α first reaches 10,000 cm⁻¹ at 6.70 eV and 100,000 cm⁻¹ at 8.20 eV.", "The cells' own indices are 1.584, 1.585, 1.577, 1.579, and those cells' mean density is 2.721 g/cm³."]}, "run_times": ["melt and quench on the learned potential PET-MAD-S 1.6 (with VASP's single points, to correct its pressure), 6 runs (101 atoms): 6,151 to 7,546 s each on 4 vCPUs (AMD EPYC).", "r²SCAN+rVV10 relaxation in VASP, 6 runs (101 atoms): 190 to 392 s each on 16 vCPUs (AMD EPYC, Intel Xeon).", "r²SCAN response to a field in VASP, 4 runs (101 atoms): 513 to 1,297 s each on 16 vCPUs (AMD EPYC, Intel Xeon).", "r²SCAN+rVV10 force constants in VASP, 4 runs (101 atoms): 355 to 658 s each on 16 vCPUs (AMD EPYC).", "r²SCAN+rVV10 elastic constants in VASP, 5 runs (101 atoms): 469 to 1,072 s each on 16 vCPUs (AMD EPYC, Intel Xeon).", "HSE06 levels in VASP, 4 runs (101 atoms): 97 to 176 s each on 16 vCPUs (AMD EPYC, Intel Xeon).", "r²SCAN optical spectrum in VASP, 4 runs (101 atoms): 340 to 566 s each on 16 vCPUs (AMD EPYC).", "r²SCAN+rVV10 elastic constants in VASP, with no result: 901 s on 16 vCPUs (AMD EPYC)."]}